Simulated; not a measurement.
{"formula": "Ba5Pt", "space_group": "Cm", "property": "magnetic moments under pressure", "method": {"name": "r²SCAN, from cells of slightly less and more volume with the shape and atoms relaxed, at 0 K", "program": "dft", "known_error": "In our tests of r²SCAN on three strongly magnetic metals, the net moment's fall with pressure was within 12% of the measured one in two of them, but three times too small in YFe₂, and in 29 crystals whose d ln m/d ln V was 1 or more, another meta-GGA found no magnetic order in half, and typically differed by a factor of two in the rest."}, "notes": ["The values leave out spin–orbit coupling."], "caution": "Some of these results are doubtful; see the notes after them.", "structure": {"cell": {"a": 15.302, "b": 4.308, "c": 10.036, "beta": 100.99}, "sites": [["Ba", "2a", 0, 0, 0], ["Ba", "2a", 0.1029, 0, 0.4218], ["Ba", "2a", 0.2989, 0, 0.2251], ["Ba", "2a", 0.3939, 0, 0.6118], ["Ba", "2a", 0.7049, 0, 0.7922], ["Pt", "2a", 0.7541, 0, 0.4826]], "relaxed_in": "r²SCAN", "starting_structure": "a calculated one from the Alexandria database"}, "values": {"log_moment_slope_with_log_volume": -0.16, "hydrostatic_bulk_modulus_GPa": 11.0}, "ground_state": {"method": "r²SCAN", "program": "dft", "energy_above_hull_meV_per_atom": 74, "magnetic_order": "antiferromagnetic"}, "notes_on_the_results": {"notes": ["With 2% less and more volume (steps of 0.02 in ln V), and the shape and atoms relaxed, in the same magnetic order, the pressure changes by +0.23 and −0.21 GPa, which is a bulk modulus of 11.0 GPa. Each 1% of volume changes a by 0.37%, b by 0.26% and c by 0.37%, and the angles too.", "The integral of the spin density's size, which is 0.40 μB per atom, changes by +0.31% when squeezed and by −0.33% when stretched, so d ln m/d ln V is −0.16.", "Its elastic constants didn't settle whether the structure is mechanically stable, and these results are for it with its symmetry kept.", "The remaining notes are on the crystal's structure and ground state.", "Only some starts reach its moments, and DFT often gives such a metal moments that the real one lacks, so this one's may not be real."]}, "run_times": {"this_property": ["r²SCAN relaxation in a fixed cell, 9 runs (12 atoms, 150 k-points, spin-polarised): from 2.4 min (2 steps) to 7.2 min (4 steps) on 16 vCPUs (Intel Xeon), summing to 39 min."]}}